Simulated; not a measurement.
{"formula": "RbAg2F5", "space_group": "C2/c", "property": "electric field gradients and quadrupole couplings", "method": {"name": "r²SCAN", "program": "dft", "known_error": "In our tests on 74 crystals, none a known magnet or with a U, 83 quadrupole couplings lay typically 10% from the measured ones, but small ones can be far off, and in four salts with nearly degenerate d orbitals Fe's Mössbauer splittings were mostly 1.6 to 3 times too large."}, "notes": ["The gradients are for atoms at rest. Vzz is the tensor's principal value of largest size. A coupling is the size of eQVzz/h, for the isotope's tabulated quadrupole moment Q (Stone, IAEA, INDC(NDS)-0833, 2021). A site's number counts its element's sites in the structure's order.", "The gradients are those of the magnetic state, whose order, uneven filling of the orbitals or slight distortion can give a site a gradient or an asymmetry that the structure's symmetry forbids. Where it makes a site's atoms differ, the largest is given. An NQR line leaves out the hyperfine field of that order, which would split it.", "The remaining notes are on the crystal's structure and ground state.", "r²SCAN can choose the wrong magnetic order, or give one to a crystal that really has none."], "caution": "The crystal's structure or ground state is in some doubt; see the notes after the results.", "structure": {"cell": {"a": 9.537, "b": 11.48, "c": 6.456, "beta": 126.37}, "sites": [["Rb", "4e", 0, 0.3387, 0.25], ["Ag", "4a", 0, 0, 0], ["Ag", "4c", 0.25, 0.25, 0], ["F", "4e", 0, 0.6777, 0.25], ["F", "8f", 0.163, 0.1316, 0.2305], ["F", "8f", 0.1923, 0.1205, 0.734]], "relaxed_in": "r²SCAN", "starting_structure": "a calculated one, made by putting other elements into a structure from the Materials Project or the Crystallography Open Database and relaxing it with the learned potential PET-OMat"}, "values": {"sites": {"Rb": {"Vzz_1e21_V_per_m2": -3.38, "asymmetry": 0.05, "Vzz_axis": "at 59° to its shortest bond (to F)", "isotope": "87Rb", "quadrupole_coupling_size_MHz": 10.9, "highest_NQR_line_MHz": 5.46}, "Ag1": {"Vzz_1e21_V_per_m2": 2.48, "asymmetry": 0.44}, "Ag2": {"Vzz_1e21_V_per_m2": -15.8, "asymmetry": 0.16}, "F1": {"Vzz_1e21_V_per_m2": 14.9, "asymmetry": 0.26}, "F2": {"Vzz_1e21_V_per_m2": 12.9, "asymmetry": 0.26}, "F3": {"Vzz_1e21_V_per_m2": 16.8, "asymmetry": 0.28}}}, "ground_state": {"method": "r²SCAN", "program": "dft", "energy_above_hull_meV_per_atom": 41, "magnetic_order": "antiferromagnetic"}, "notes_on_the_results": {"notes": ["The remaining notes are on the crystal's structure and ground state.", "The crystal's relaxation moved far from the starting structure.", "The crystal's relaxation began in space group Imma with 16 atoms in the primitive cell, and didn't keep that symmetry.", "Against the structure on which the magnetic orders were first compared, the lowest one's relaxation strains the crystal by up to 5.5% and shifts atoms by up to 0.38 Å.", "Without a U, the gap in r²SCAN of a compound with moments on an open d shell can be several times too narrow."]}, "run_times": {"this_property": ["r²SCAN single point with electric field gradients (16 atoms, 150 k-points, spin-polarised): 55 s on 16 vCPUs (Intel Xeon)."]}}